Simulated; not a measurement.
{"formula": "La2Pd9Sb3", "space_group": "Cmcm", "property": "Bader charges", "method": {"name": "r²SCAN, with Bader's analysis of the density", "program": "our DFT code", "known_error": "In our tests on over 100 crystals, our DFT code's and VASP's mean charges of an element differed by 0.01 e in the median, and by about 0.3 e at most, in perchlorates, where our DFT code's match a calculation with all the electrons."}, "notes": ["Sites are numbered by element in the order of the structure's list, and are given only where an element's atoms differ by 0.05 e or more.", "A Bader charge is not an oxidation state: in a salt it's usually smaller, and in an alloy it also counts how the atoms share the space.", "Our own script averages the atoms' charges, and gives any maximum of the density on a bond between two like atoms of a non-metal or metalloid to those atoms.", "Electrons between the atoms, as in an electride, count as an atom's unless the density has a maximum there.", "The values leave out spin–orbit coupling."], "values": {"mean_charges_e": {"La": 1.63, "Pd": -0.44, "Sb": 0.23}, "charges_of_unlike_sites_e": {"Pd1": -0.38, "Pd2": -0.38, "Pd3": -0.4, "Pd4": -0.5, "Sb1": 0.1, "Sb2": 0.29}, "mean_basin_volumes_Å3": {"La": 20.7, "Pd": 18.4, "Sb": 19.7}}, "structure": {"cell": {"a": 13.918, "b": 8.123, "c": 9.419}, "sites": [["La", "8g", 0.1548, 0.1735, 0.25], ["Pd", "4c", 0, 0.8542, 0.25], ["Pd", "8f", 0, 0.3333, 0.0247], ["Pd", "8g", 0.0975, 0.5413, 0.25], ["Pd", "16h", 0.1703, 0.1724, 0.5842], ["Sb", "4a", 0, 0, 0], ["Sb", "8e", 0.323, 0, 0]], "relaxed_in": "r²SCAN", "starting_structure": "a calculated one from the Alexandria database"}, "ground_state": {"method": "r²SCAN", "program": "our DFT code", "energy_above_hull_meV_per_atom": 0, "magnetic_order": "none"}, "run_times": {"this_property": ["Our DFT code, r²SCAN single point with Bader charges (28 atoms, 180 k-points): 72 s on 16 vCPUs (Intel Xeon)."]}}